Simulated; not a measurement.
{"formula": "MgTi4O8", "space_group": "P1", "property": "dielectric response", "method": {"name": "r²SCAN+U (U = 1.4 eV on Ti) finite displacements for the vibrations and the Born charges, by forces and Berry phases, and HSE06 perturbation theory for the electronic permittivity, at 0 K, in its magnetic order", "program": "dft", "known_error": "In our tests of this method on magnetic insulators in which HSE06 gave a value, most of them with a U, the electronic permittivity was typically 5% from the measured one (12 crystals, whose mean errors reached 10%), and the static one typically 7% (15, many measured at room temperature, whose mean errors reached 21%)."}, "notes": ["Perturbation theory here doesn't take r²SCAN with spin, so the electronic permittivity is HSE06's, on the same structure.", "The indices and the reflectance, at normal incidence, hold well below the gap and above the vibrations, and the polarisability is by Clausius and Mossotti's relation. A single permittivity is a mean over directions, and the single index and the reflectance follow from the mean electronic permittivity. The principal indices are listed lowest first, and the birefringence is their spread.", "Tensors have x along a and y in the plane of a and b, and a Born tensor is that of the atom at its site's listed position, with a row for each direction of the field. An element's sites are numbered in the structure's order.", "The listed frequencies are harmonic, at Γ and transverse, with each degenerate set given once. Stability away from Γ wasn't calculated.", "The static permittivity is for a cell that keeps its shape, so it leaves out any part from a piezoelectric strain.", "The remaining notes are on the crystal's structure and ground state.", "r²SCAN+U can choose the wrong magnetic order, or give one to a crystal that really has none.", "A U can give moments to a compound with one d electron that really has none, as it does the metal SrVO₃, and VO₂, whose ions really pair.", "With a U, an order of the d orbitals can distort a crystal far more than it really does."], "caution": "Some of these results are doubtful; see the notes after them.", "values": {"static_permittivity": 21.1, "electronic_permittivity": 5.28, "ionic_permittivity": 15.8, "refractive_index": 2.3, "principal_refractive_indices": [2.174, 2.296, 2.416], "birefringence": 0.242, "reflectance_below_the_gap": 0.155, "electronic_polarisability_Å3_per_formula_unit": 22.0, "static_permittivity_tensor": [[19.8, 2.9, 3.3], [2.9, 23.9, -1.6], [3.3, -1.6, 19.6]], "electronic_permittivity_tensor": [[4.87, 0.36, 0.07], [0.36, 5.71, -0.04], [0.07, -0.04, 5.26]], "born_charges_e": [{"site": "Mg1", "mean": 1.91, "tensor": [[1.77, 0.13, -0.03], [0.07, 1.86, 0.02], [0.23, -0.23, 2.09]]}, {"site": "Mg2", "mean": 1.91, "tensor": [[1.58, 0.1, 0.02], [0.13, 2.1, -0.02], [0.32, 0.06, 2.06]]}, {"site": "Ti1", "mean": 6.33, "tensor": [[6.03, 0.4, 0.66], [0.13, 7.49, -0.09], [0.52, 0.04, 5.48]]}, {"site": "Ti2", "mean": 3.52, "tensor": [[5.01, -0.9, 0.62], [-0.23, 1.69, -0.17], [0.63, -0.32, 3.86]]}, {"site": "Ti3", "mean": 4.6, "tensor": [[4.95, 0, 1.04], [-0.01, 4.71, -0.43], [1.11, -0.43, 4.13]]}, {"site": "Ti4", "mean": 5.14, "tensor": [[5.15, 0.01, 1.28], [0.02, 5.1, -0.34], [1.38, -0.51, 5.19]]}, {"site": "Ti5", "mean": 5.82, "tensor": [[5.05, 0.37, -0.3], [0.17, 6.27, 0.08], [-1.04, 0.27, 6.14]]}, {"site": "Ti6", "mean": 3.85, "tensor": [[5.03, -0.04, -0.61], [0.27, 3.5, 0.2], [-0.5, -0.09, 3.01]]}, {"site": "Ti7", "mean": 3.58, "tensor": [[3.34, 0.47, -0.37], [0.57, 4.79, 0.15], [0.43, -0.18, 2.6]]}, {"site": "Ti8", "mean": 3.69, "tensor": [[3.33, 0.62, 0.02], [0.33, 4.48, -0.21], [0.29, -0.05, 3.25]]}, {"site": "O1", "mean": -2.56, "tensor": [[-1.97, -0.35, -0.12], [-0.02, -3.85, 0.07], [0.11, -0.07, -1.85]]}, {"site": "O2", "mean": -2.77, "tensor": [[-2.46, -0.86, -0.15], [-1.26, -4.12, -0.13], [-0.02, -0.02, -1.73]]}, {"site": "O3", "mean": -2.73, "tensor": [[-2.34, -0.94, 0.23], [-0.51, -3.91, 0.32], [-0.18, -0.5, -1.93]]}, {"site": "O4", "mean": -2.42, "tensor": [[-2.16, -0.22, 0.03], [-0.58, -3.38, -0.33], [0.17, 0.57, -1.71]]}, {"site": "O5", "mean": -1.58, "tensor": [[-1.23, 0.21, -0.42], [-0.04, -0.83, 0.08], [-0.31, 0.19, -2.7]]}, {"site": "O6", "mean": -2.51, "tensor": [[-1.15, 0.08, -0.73], [0.09, -1.04, 0.29], [-0.07, 0.05, -5.35]]}, {"site": "O7", "mean": -2.53, "tensor": [[-3.24, -0.73, -0.12], [-1.36, -3.2, 0], [0.11, 0.43, -1.16]]}, {"site": "O8", "mean": -2.86, "tensor": [[-2.58, -0.35, -0.1], [0.18, -4.88, 0.05], [-0.09, -0.37, -1.11]]}, {"site": "O9", "mean": -2.56, "tensor": [[-4.04, 0.86, -0.88], [0.91, -1.48, 0.23], [-1.35, 0.37, -2.17]]}, {"site": "O10", "mean": -2.39, "tensor": [[-4.08, 0.88, -0.89], [0.94, -1.17, 0.29], [-1.27, 0.49, -1.93]]}, {"site": "O11", "mean": -2.58, "tensor": [[-4.09, 0.95, 0.34], [0.71, -1.16, -0.15], [-0.46, 0.18, -2.49]]}, {"site": "O12", "mean": -2.86, "tensor": [[-4.49, 0.63, -0.2], [0.93, -1.56, 0.15], [-0.09, 0.16, -2.52]]}, {"site": "O13", "mean": -2.62, "tensor": [[-2.46, -0.54, 0.21], [-0.61, -3.96, -0.01], [0, -0.16, -1.44]]}, {"site": "O14", "mean": -2.79, "tensor": [[-2.67, -0.51, 0.02], [-0.45, -4.14, 0], [-0.01, 0.14, -1.56]]}, {"site": "O15", "mean": -2.19, "tensor": [[-1.17, -0.01, 0.25], [-0.17, -1.34, 0.2], [-0.02, 0.02, -4.06]]}, {"site": "O16", "mean": -2.38, "tensor": [[-1.13, -0.25, 0.19], [-0.23, -1.94, -0.26], [0.09, -0.06, -4.08]]}], "infrared_active_frequencies_cm-1": [122, 138, 141, 150, 162, 166, 167, 172, 189, 194, 197, 208, 210, 220, 228, 236, 244, 252, 260, 274, 277, 285, 291, 294, 304, 311, 314, 315, 320, 327, 336, 338, 340, 342, 346, 355, 365, 369, 374, 379, 389, 394, 400, 407, 415, 422, 423, 430, 435, 441, 450, 452, 462, 472, 488, 493, 509, 513, 533, 544, 548, 555, 565, 586, 591, 625, 629, 654, 660, 680, 691, 704, 733, 750, 769], "permittivity_that_each_adds": [0.44, 0.22, 0.24, 0.52, 0.31, 0.11, 0.13, 0.13, 0.19, 0.11, 0.16, 0.04, 0.61, 0.23, 0.09, 0.79, 0.71, 0.06, 0.12, 0.37, 0.34, 0.21, 0.42, 0.23, 0.57, 0.16, 0.49, 1.23, 0.02, 0.1, 0.09, 0.33, 0.03, 0.07, 0.22, 0.05, 0.09, 0.32, 0.11, 0.21, 0.22, 0.04, 0.04, 0.31, 0.11, 0.61, 0.41, 0.89, 0.03, 0.59, 0.03, 0.0, 0.05, 0.07, 0.03, 0.07, 0.09, 0.4, 0.1, 0.01, 0.05, 0.02, 0.01, 0.03, 0.01, 0.04, 0.06, 0.06, 0.14, 0.11, 0.23, 0.01, 0.01, 0.02, 0.05], "other_optical_frequencies_cm-1": [], "highest_polar_longitudinal_frequency_cm-1": 846}, "structure": {"cell": {"a": 6.582, "b": 7.713, "c": 7.759, "alpha": 60.29, "beta": 67.76, "gamma": 72.56}, "sites": [["Mg", "1a", 0, 0, 0], ["Mg", "1a", 0.0014, 0.5041, 0.0028], ["Ti", "1a", 0.0609, 0.3903, 0.6934], ["Ti", "1a", 0.0616, 0.8926, 0.6878], ["Ti", "1a", 0.2577, 0.2881, 0.2953], ["Ti", "1a", 0.2649, 0.7902, 0.2905], ["Ti", "1a", 0.4539, 0.0349, 0.7014], ["Ti", "1a", 0.4573, 0.5322, 0.7046], ["Ti", "1a", 0.839, 0.1258, 0.3359], ["Ti", "1a", 0.8403, 0.6284, 0.3346], ["O", "1a", 0.1029, 0.1394, 0.685], ["O", "1a", 0.1162, 0.6227, 0.689], ["O", "1a", 0.1757, 0.5254, 0.3674], ["O", "1a", 0.1792, 0.0256, 0.3592], ["O", "1a", 0.3259, 0.4077, 0.0231], ["O", "1a", 0.3273, 0.9108, 0.0148], ["O", "1a", 0.3761, 0.8153, 0.7021], ["O", "1a", 0.3773, 0.2959, 0.7036], ["O", "1a", 0.5105, 0.1807, 0.3846], ["O", "1a", 0.5139, 0.6806, 0.3752], ["O", "1a", 0.7572, 0.9847, 0.6502], ["O", "1a", 0.7689, 0.4906, 0.6488], ["O", "1a", 0.9155, 0.3684, 0.308], ["O", "1a", 0.9158, 0.8732, 0.304], ["O", "1a", 0.9298, 0.7692, 0.0027], ["O", "1a", 0.9376, 0.273, 0.9924]], "relaxed_in": "r²SCAN+U (U = 1.4 eV on Ti)", "starting_structure": "a calculated one from the Materials Project"}, "ground_state": {"method": "r²SCAN+U", "program": "dft", "energy_above_hull_meV_per_atom": 107, "magnetic_order": "ferrimagnetic", "kind_of_order_is_decided_in_this_method": false}, "notes_on_the_results": {"notes": ["Of the 15.8 that the ions add to the mean permittivity, 1.23 comes from the vibration at 315 cm⁻¹ (kinetic energy 56% O and 36% Ti). The lowest vibration that adds 0.1 or more is at 122 cm⁻¹ (71% Ti and 26% O), and adds 0.44. The polar vibrations' mean frequency, weighted by what each adds and taken over inverse squares, is 254 cm⁻¹.", "The lowest optical vibration's kinetic energy is 71% Ti and 26% O, and the highest one's 90% O.", "Where the gap without exact exchange is narrow or closed, as it is here, HSE06's electronic permittivity can be far off.", "For comparison, the crystal was relaxed again and calculated wholly in PBEsol, with a U of 4 eV on Ti. Its volume there is 1.3% larger. Its gap on the k-mesh is then 1.64 eV. That gives a mean electronic permittivity of 4.88 and a static one of 20.6, with the lowest vibration at 111 cm⁻¹. That relaxation, and any run in PBEsol with phonons or Berry phases, count in this record's times, but not in its values.", "The remaining notes are on the crystal's structure and ground state.", "The crystal's relaxation began in space group Cm with 13 atoms in the primitive cell, and didn't keep that symmetry.", "Another structure of this formula, one from the Materials Project in space group P1 too but with its atoms arranged differently, lies 29 meV per atom below the crystal.", "Its opposed Ti moments are equal, as in an antiferromagnet, and it counts as ferrimagnetic only because no symmetry relates their sites.", "Against the structure on which the magnetic orders were first compared, the lowest one's relaxation shifts atoms by up to 0.08 Å."]}, "run_times": {"this_property": ["r²SCAN+U finite-difference Γ-point phonons with their ground state (26 atoms, 80 k-points, spin-polarised): 1.7 h on 16 vCPUs (AMD EPYC).", "r²SCAN+U single point with Berry-phase polarisation, 157 runs (26 atoms, 150 k-points, spin-polarised): 58 s to 2.6 min each on 16 vCPUs, summing to 4.2 h.", "HSE06 single point (26 atoms, 36 k-points, spin-polarised): 18 min on 16 vCPUs (AMD EPYC).", "HSE06 DFPT permittivity and Born charges with their ground state (26 atoms, 36 k-points, further k-points of its own for the field's response, spin-polarised): 18 min on 32 vCPUs (AMD EPYC).", "PBEsol+U single point, 3 runs (26 atoms, spin-polarised): from 18 s (36 k-points) to 3.9 min (150 k-points) on 16 vCPUs (AMD EPYC), summing to 4.5 min.", "PBEsol+U search for the lowest filling of the orbitals (26 atoms, 8 k-points, spin-polarised, light settings): 2.2 min on 4 vCPUs (AMD EPYC).", "PBEsol+U relaxation, 2 runs (26 atoms, spin-polarised): 97 s (36 k-points, 14 steps) and 3.2 min (150 k-points, 2 steps) on 16 vCPUs (AMD EPYC).", "PBEsol+U single point with band energies, 2 runs (26 atoms, 150 k-points, spin-polarised): 63 s (bands at 156 k-points) and 76 s (bands at 83 k-points) on 16 vCPUs (AMD EPYC).", "PBEsol+U DFPT Γ-point phonons, permittivity and Born charges with their ground state (26 atoms, 48 k-points, further k-points of its own for the field's response, spin-polarised): 23 min on 16 vCPUs (AMD EPYC).", "Together these used 118 vCPU-hours."]}}